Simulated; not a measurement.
{"formula": "YCu3Ni4O12", "space_group": "Im-3", "property": "relaxed structure and formation energy", "method": {"name": "r²SCAN+U (U = 2.4 eV on Ni)", "program": "dft", "known_error": "On oxides and halides with a U in our tests, it missed measured formation enthalpies by 0.03 eV per atom and volumes by 1% on average. Its competing phases and elements may have used any of our builds. Put on one zero, their energies agreed within 0.13 meV per atom in nine of ten, but about one magnetic run in fifty ended in another state."}, "notes": ["A learned potential took the relaxation's first steps, and DFT finished it. No distortion of lower symmetry was looked for, except any that an order of spins or orbitals brings, so the crystal may be unstable against one.", "The hull is built from a list of measured and predicted phases of these elements, in the same method. Most of those were relaxed by a learned potential and then loosely by DFT, which in a few left the potential's cell as it was.", "The energies of the metals with a U, and of O₂, F₂ and Cl₂, each have a shift that is fitted to measured formation enthalpies.", "The states at the Fermi level are averaged over about 0.1 eV.", "The formation energy is relative to hcp Y (ferromagnetic in r²SCAN, unlike the real metal; the moments lower that metal by about 40 meV per Y atom), fcc Cu, Ni's fitted energy and O₂'s fitted energy.", "Our list of phases has no other structure of this formula, so none was compared.", "The relaxed crystal is itself among the listed phases, one from the Materials Project.", "r²SCAN binds monovalent Cu in oxides too weakly against divalent Cu and the metal, by about 0.1 eV for each Cu atom in our test against measurement. So it makes Cu₂O unstable against CuO and Cu, though the real one is stable.", "r²SCAN+U can choose the wrong magnetic order, or give one to a crystal that really has none."], "caution": "Some of these results are doubtful; see the notes after them.", "structure": {"cell": {"a": 7.185}, "sites": [["Y", "2a", 0, 0, 0], ["Cu", "6b", 0, 0.5, 0.5], ["Ni", "8c", 0.25, 0.25, 0.25], ["O", "24g", 0, 0.1702, 0.3071]], "relaxed_in": "r²SCAN+U (U = 2.4 eV on Ni)", "before_relaxation": {"source": "a calculated one from the Materials Project", "space_group": "Im-3", "cell": {"a": 7.274}, "sites": [["Y", "2a", 0, 0, 0], ["Cu", "6b", 0, 0.5, 0.5], ["Ni", "8c", 0.25, 0.25, 0.25], ["O", "24g", 0, 0.1685, 0.3061]]}}, "values": {"formation_energy_eV_per_atom": -1.273, "energy_above_hull_meV_per_atom": 12, "band_gap_eV": 0.0, "states_at_fermi_level_per_eV_per_atom": 0.16, "unenhanced_sommerfeld_coefficient_mJ_per_K2_per_mol_of_atoms": 0.37, "density_g_per_cm3": 6.32, "volume_Å3_per_atom": 9.27, "magnetic_order": "ferromagnetic", "kind_of_order_is_decided_in_this_method": true, "net_moment_μB_per_formula_unit": 4.0, "dimensions_of_bonding": 3, "is_polar": false, "nearest_neighbours_Å": {"Cu–O": 1.85, "Ni–O": 1.93, "Y–O": 2.52}, "neighbours": {"Y": "12 O at 2.52 Å [YO₁₂ icosahedron]", "Cu": "4 O at 1.85 Å [CuO₄ square, angles 83 to 97°]", "Ni": "6 O at 1.93 Å [NiO₆ octahedron]", "O": "1 Cu at 1.85 Å, 2 Ni at 1.93 Å and 1 Y at 2.52 Å"}, "shortest_distances_of_other_pairs_Å": {"Y–Ni": 3.11, "Cu–Ni": 3.11, "Y–Cu": 3.59, "Cu–Cu": 3.59, "Ni–Ni": 3.59}, "lowest_mixture_of_other_formulas": [{"formula": "Ni7O8", "space_group": "Fm-3m", "share_of_atoms": 0.429, "formation_energy_eV_per_atom": -1.166, "structure_is_from": "our own calculations"}, {"formula": "YCu2O4", "space_group": "C2/c", "share_of_atoms": 0.35, "formation_energy_eV_per_atom": -1.995, "structure_is_from": "the Materials Project"}, {"formula": "Cu3O4", "space_group": "P2_1/c", "share_of_atoms": 0.117, "formation_energy_eV_per_atom": -0.753, "structure_is_by_analogy": true}, {"formula": "O2", "share_of_atoms": 0.105}], "energy_above_that_mixture_meV_per_atom": 12}, "notes_on_the_results": {"notes": ["Through its 12 O, Y shares faces with 8 Ni, and edges with 6 Cu. Through its 4 O, Cu shares edges with 2 Y, and corners with 8 Ni. Through its 6 O, Ni shares faces with 2 Y, and corners with 6 Cu and 6 Ni (Ni–O–Ni 137°).", "The Ni ions lie on a symmetry axis and, by a rough count from the net moment, may have their d level partly filled, and no run started from a Jahn–Teller distortion that alternates from ion to ion. So r²SCAN+U could have missed a gap that needs such a distortion, or an order of the orbitals or charges.", "Occupations of the d shells' natural orbitals, out of 1 for each spin, with U = 2.4 eV on Ni: Ni, majority 1.00, 0.99 × 2, 0.84 × 2 and minority 0.99 × 3, 0.26 × 2.", "The electrons with a U may settle in several states, and this is the lowest that a search found in this cell.", "The crystal comes out as a metal with its U, which suits insulators: a U favours moments, and an order of charges or orbitals that would open a gap can be missed."]}, "run_times": {"relaxation_and_ground_state": ["r²SCAN+U single point, 22 runs (20 atoms): from 8 s (3×3×3 k-mesh, spin-polarised, light settings) to 52 s (4×4×4 k-mesh, spin-polarised) on 4 vCPUs (AMD EPYC), summing to 8.7 min.", "r²SCAN+U single point, 12 runs (spin-polarised): from 10 s (20 atoms, 6×6×6 k-mesh, light settings) to 3.7 min (80 atoms, 128 k-points) on 16 vCPUs (AMD EPYC), summing to 14 min.", "r²SCAN+U search for the lowest filling of the orbitals, 3 runs (20 atoms, 3×3×3 k-mesh, spin-polarised, light settings): 13 to 30 s each on 4 vCPUs (AMD EPYC), summing to 72 s.", "r²SCAN+U relaxation, 4 runs (spin-polarised): from 18 s (20 atoms, 6×6×6 k-mesh, 5 steps) to 2.7 min (80 atoms, 64 k-points, 4 steps) on 16 vCPUs (AMD EPYC), summing to 6.7 min.", "r²SCAN+U single point (40 atoms, 108 k-points, spin-polarised, light settings): 28 s on 16 vCPUs (AMD EPYC).", "r²SCAN+U single point with band energies, 2 runs (20 atoms, 8×8×8 k-mesh, spin-polarised): 12 s (bands at 12 k-points) and 22 s (bands at 90 k-points) on 16 vCPUs (AMD EPYC).", "Together these used 6.5 vCPU-hours."]}}